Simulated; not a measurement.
{"formula": "BaSrPtGe", "space_group": "R3m", "property": "plasma frequency and Fermi velocity", "method": {"name": "r²SCAN+rVV10", "program": "The DFT code and BoltzTraP2 26.3.1", "known_error": "In our tests on 28 metals, its plasma frequencies missed the measured ones by 13% in the median and were mostly too high, most of all in the magnets Fe and FeSn, at 1.7 and 2.6 times the measured."}, "notes": ["BoltzTraP2 interpolated the bands from 438 irreducible k-points. The sums over the Fermi surface are at 300 K, without spin–orbit coupling. The plasma frequency is Drude's, unscreened. All electrons are taken to have one mean free path λ, which isn't calculated. Correlations that make electrons heavier are left out."], "values": {"plasma_frequency_eV": 2.44, "rms_fermi_velocity_1e5_m_per_s": 4.34, "resistivity_times_mean_free_path_1e-16_ohm_m2": 43.8, "lowest_plasma_frequency_eV": 0.61, "highest_plasma_frequency_eV": 2.96, "resistivity_times_mean_free_path_along_best_axis_1e-16_ohm_m2": 30.8, "resistivity_times_mean_free_path_along_worst_axis_1e-16_ohm_m2": 289}, "structure": {"cell": {"a": 4.424, "c": 25.242}, "sites": [["Ba", "3a", 0, 0, 0], ["Sr", "3a", 0, 0, 0.1616], ["Pt", "3a", 0, 0, 0.7507], ["Ge", "3a", 0, 0, 0.4182]], "relaxed_in": "r²SCAN+rVV10", "starting_structure": "a calculated one from the Alexandria database"}, "ground_state": {"method": "r²SCAN+rVV10", "program": "dft", "energy_above_hull_meV_per_atom": 101, "magnetic_order": "none"}, "notes_on_the_results": {"notes": ["The plasma frequency is 2.96 eV in the ab plane and 0.61 along c, with a root mean square of 2.44. On their own k-mesh, these sums have 0.43 states per eV and atom at the Fermi level.", "The resistivity times λ is 30.8 × 10⁻¹⁶ Ω m² in the ab plane and 289 along c, with a harmonic mean of 43.8."]}, "run_times": {"this_property": ["r²SCAN+rVV10 single point with band energies, 2 runs (4 atoms, 392 k-points): 16 s (bands at 66 k-points) and 25 s (bands at 169 k-points) on 4 vCPUs (AMD EPYC).", "r²SCAN+rVV10 single point with band energies, 3 runs (4 atoms, 392 k-points): from 9 s to 21 s (both of those: bands at 320 k-points) on 16 vCPUs, summing to 46 s.", "BoltzTraP2, band interpolation and Boltzmann transport, 3 runs (4 atoms, 4 bands): from 5 s (66 irreducible k-points) to 7 s (438 irreducible k-points) on 4 vCPUs (AMD EPYC), summing to 18 s.", "Together these used 16 vCPU-minutes."]}}